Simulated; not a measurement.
{"formula": "BaMg2(PO4)2", "space_group": "R-3", "property": "electronic permittivity and Born charges", "method": {"name": "HSE06 perturbation theory, with the ions held, on the structure from r²SCAN", "program": "dft", "known_error": "In our tests of HSE06 on 19 crystals without moments, the electronic permittivity was typically 2% from the measured one, and at worst 35% too low."}, "notes": ["The indices and the reflectance, at normal incidence, hold well below the gap and above the vibrations, and the polarisability is by Clausius and Mossotti's relation. A single permittivity is a mean over directions, and the single index and the reflectance follow from the mean electronic permittivity. The principal indices are listed lowest first, and the birefringence is their spread.", "Tensors have x along a and y in the plane of a and b, and a Born tensor is that of the atom at its site's listed position, with a row for each direction of the field. An element's sites are numbered in the structure's order.", "The structure's stability wasn't tested in HSE06.", "The remaining notes are on the crystal's structure and ground state.", "The gap in r²SCAN is typically 20 to 30% too narrow, by our tests."], "structure": {"cell": {"a": 4.85, "c": 23.14}, "sites": [["Ba", "3a", 0, 0, 0], ["Mg", "6c", 0, 0, 0.1704], ["P", "6c", 0, 0, 0.4267], ["O", "6c", 0, 0, 0.3613], ["O", "18f", 0.0117, 0.3087, 0.551]], "relaxed_in": "r²SCAN", "starting_structure": "a calculated one from the Open Quantum Materials Database"}, "values": {"electronic_permittivity": 2.69, "refractive_index": 1.64, "principal_refractive_indices": [1.638, 1.64, 1.64], "birefringence": 0.003, "reflectance_below_the_gap": 0.059, "electronic_polarisability_Å3_per_formula_unit": 13.5, "electronic_permittivity_tensor": [[2.69, 0, 0], [0, 2.69, 0], [0, 0, 2.68]], "born_charges_e": [{"site": "Ba", "mean": 2.7, "tensor": [[2.76, -0.04, 0], [0.04, 2.76, 0], [0, 0, 2.57]]}, {"site": "Mg", "mean": 2.18, "tensor": [[2.24, -0.01, 0], [0.01, 2.24, 0], [0, 0, 2.06]]}, {"site": "P", "mean": 3.35, "tensor": [[3.29, 0.06, 0], [-0.06, 3.29, 0], [0, 0, 3.47]]}, {"site": "O1", "mean": -1.65, "tensor": [[-1.44, 0, 0], [0, -1.44, 0], [0, 0, -2.08]]}, {"site": "O2", "mean": -1.74, "tensor": [[-1.52, 0.38, -0.26], [0.4, -2.12, 0.37], [-0.26, 0.35, -1.58]]}]}, "ground_state": {"method": "r²SCAN", "program": "dft", "energy_above_hull_meV_per_atom": 0, "magnetic_order": "none"}, "run_times": {"this_property": ["HSE06 single point (13 atoms, 25 k-points): 8 s on 16 vCPUs (AMD EPYC).", "HSE06 DFPT permittivity and Born charges with their ground state (13 atoms, 25 k-points, further k-points of its own for the field's response): 36 s on 16 vCPUs (AMD EPYC).", "Together these used 12 vCPU-minutes."]}}